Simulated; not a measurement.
{"molecule": "NbCl4(OtBu)", "what": "The cross section and rate for the ionisation of (tert-butoxo)tetrachloroniobium by electrons, with its polarisability, in the gas", "formula": "C4H9Cl4NbO", "ligands": {"OtBu": "tert-butoxo"}, "about": "Each species is calculated as one molecule in vacuum, in its lowest form found. Molecules are chosen to fill series, and some have never been made.", "series": ["The ions of MCl4(OtBu), in the gas", "The ions of NbCl4X, in the gas"], "method": {"structure": "The lowest form found of the neutral, a singlet, from starts that the learned potential OrbMol-v2 proposed. It was relaxed in ωB97X-D3(BJ), in PySCF.", "cross_section": "The binary-encounter-Bethe (BEB) model of Kim and Rudd (Phys. Rev. A 50, 3954), a formula with no fitted constant, on the binding and kinetic energies of Hartree–Fock orbitals from PySCF 2.15.1. Those are in def2-TZVP. The level with the largest share (82%) of the orbital that ωB97X-D3(BJ)'s ion lacks is moved to ωB97M-V's vertical ionisation energy, as is any that lies above that, and the others keep Hartree–Fock's energies, which are often too deep. The rates depend strongly on those levels, so they're rougher than the peak. It's the total over all the ions that a collision gives, but leaves out excitation followed by autoionisation. Orbitals of like energies are listed together. Atoms beyond Ne have that basis uncontracted, and SBKJC core potentials, after Huo and Kim (Chem. Phys. Lett. 319, 576). Ionisation from those cores is left out.", "on_G₀W₀'s_levels": "The same sum, on ωB97X-D3(BJ)'s orbitals in that basis, with their binding energies from PySCF's G₀W₀ (density-fitted, by analytic continuation), and with no level moved. Each estimates a band of the photoelectron spectrum, without spin–orbit coupling, though beyond about 20 eV a real band often breaks up into satellites. Levels that DFT puts deeper than 40 eV only keep DFT's energies, and are marked so. A level's make-up is Löwdin's, in the free atoms' orbitals.", "dipole_and_polarisability": "ωB97M-V without its VV10 term, in PySCF, with all electrons in x2c-TZVPPall and diffuse functions. The polarisability is the electronic part alone, from the dipole in small static fields."}, "checks_against_measurements": ["On 1 measured peak cross section of a transition metal's compound, BEB on Hartree–Fock's levels is off by 0.30 Å² (2.0%), but that is too few to judge. BEB on G₀W₀'s levels is off by 9.7%.", "The rates, and the cross sections away from the peak, aren't checked.", "On 23 measured first photoelectron bands of transition metals' compounds (mostly closed shells), G₀W₀ is off by a mean of 0.25 eV (2.6%) and at most 0.7 eV, which passes the limit of 5% that was set beforehand. Their deeper levels aren't checked.", "On 16 measured polarisabilities (of hydrides, halides, three metallocenes and OsO4), ωB97M-V is off by a mean of 0.31 Å³ (3.6%), which passes the limit of 6% that was set beforehand, as do its trends. It had no case like this one, so this counts as unchecked."], "vertical_ionisation_energy_eV": {"ωB97M-V": 10.48, "PBE0-D3(BJ)": 9.98, "r²SCAN-D4": 9.68, "B2GP-PLYP-D3(BJ)": 10.35}, "Hartree–Fock_orbitals_[binding_eV,kinetic_eV,electrons]": [[11.5, 26.1, 2, "moved to the ionisation energy"], [12.1, 25.7, 6], [12.4, 30.7, 2], [12.8, 30.0, 2], [13.5, 22.3, 2], [13.6, 32.3, 4], [14.2, 28.3, 4], [14.7, 22.0, 2], [14.9, 27.9, 2], [15.2, 26.3, 2], [15.2, 30.4, 6], [15.6, 35.1, 2], [16.4, 33.0, 4], [18.3, 38.0, 4], [18.8, 37.7, 2], [22.2, 47.0, 2], [26.4, 35.1, 4], [29.1, 16.1, 6], [29.8, 18.2, 2], [30.0, 39.2, 2], [37.6, 71.6, 2], [50.9, 45.8, 6], [80.4, 31.3, 2], [306.7, 435.9, 8], [561.5, 794.4, 2]], "BEB_cross_section_Å²": {"12 eV": 0.205, "15 eV": 2.18, "20 eV": 8.24, "30 eV": 17.0, "50 eV": 24.6, "70 eV": 26.4, "100 eV": 25.9, "200 eV": 20.7, "500 eV": 12.2, "1000 eV": 7.37}, "its_peak": {"eV": 76, "Å²": 26.5}, "BEB_rate_coefficient_for_Maxwellian_electrons_m³_per_s": {"kT = 2 eV": {"value": 3.3e-16, "with_the_methods'_highest_and_lowest_ionisation_energies": [3.3e-16, 3.9e-16]}, "kT = 3 eV": {"value": 3.5e-15, "with_the_methods'_highest_and_lowest_ionisation_energies": [3.5e-15, 3.8e-15]}, "kT = 5 eV": {"value": 2.8e-14, "with_the_methods'_highest_and_lowest_ionisation_energies": [2.8e-14, 2.9e-14]}, "kT = 10 eV": {"value": 1.7e-13, "with_the_methods'_highest_and_lowest_ionisation_energies": [1.7e-13, 1.7e-13]}}, "on_G₀W₀'s_levels": {"G₀W₀_levels_[binding_eV,kinetic_eV,electrons,make-up]": [[10.5, 26.4, 2, "100% Cl 3p"], [11.0, 27.0, 4, "94% Cl 3p"], [11.2, 25.7, 2, "96% Cl 3p"], [11.3, 32.0, 2, "80% Cl 3p"], [11.6, 32.5, 2, "73% Cl 3p"], [12.3, 23.8, 2, "90% Cl 3p"], [12.4, 31.3, 4, "60% Cl 3p, 22% C 2p"], [13.0, 29.1, 2, "39% Cl 3p, 38% C 2p"], [13.2, 31.3, 2, "38% C 2p, 35% Cl 3p"], [13.7, 25.4, 4, "58% Cl 3p"], [13.7, 29.5, 2, "63% Cl 3p, 28% Nb 4d"], [13.8, 27.6, 2, "42% C 2p, 30% H 1s"], [13.9, 32.4, 4, "34% C 2p, 24% H 1s"], [14.5, 36.4, 2, "42% C 2p, 27% H 1s"], [15.1, 33.5, 4, "44% C 2p, 24% H 1s"], [16.5, 35.9, 4, "48% C 2p, 25% O 2p"], [17.2, 37.1, 2, "52% C 2p"], [19.7, 49.2, 2, "32% O 2p"], [23.4, 35.9, 4, "47% C 2s, 30% H 1s"], [24.3, 16.2, 6, "93% Cl 3s"], [25.0, 18.1, 2, "74% Cl 3s"], [25.9, 41.5, 2, "48% C 2s"], [31.5, 71.2, 2, "61% O 2s"], [45.1, 45.5, 6, "96% Nb 4p", "DFT's"], [70.3, 31.3, 2, "97% Nb 4s", "DFT's"], [280.8, 435.5, 8, "99% C 1s", "DFT's"], [525.1, 793.7, 2, "100% O 1s", "DFT's"]], "BEB_cross_section_Å²": {"12 eV": 0.618, "15 eV": 4.05, "20 eV": 11.4, "30 eV": 21.4, "50 eV": 29.4, "70 eV": 31.0, "100 eV": 30.0, "200 eV": 23.6, "500 eV": 13.7, "1000 eV": 8.28}, "its_peak": {"eV": 72, "Å²": 31.0}, "BEB_rate_coefficient_for_Maxwellian_electrons_m³_per_s": {"kT = 2 eV": 5.6e-16, "kT = 3 eV": 5.4e-15, "kT = 5 eV": 3.9e-14, "kT = 10 eV": 2.1e-13}, "agreement": "Its first level, at 10.50 eV, is within 1% of ωB97M-V's vertical ionisation energy. Its peak is 17% above that on Hartree–Fock's levels, and its rate at kT = 3 eV is 55% above theirs."}, "in_ωB97M-V": {"dipole_moment_D": 5.25, "mean_polarisability_Å³": 23.6}, "atoms_in_ωB97X-D3(BJ)_Å": "Nb 0.000 0.000 0.000; Cl 0.309 0.285 2.257; Cl 1.316 -0.672 -1.757; Cl -0.350 -2.268 0.455; Cl 0.810 2.155 -0.306; C -3.110 -0.983 -1.904; C -3.087 0.073 -0.805; C -3.730 -0.415 0.487; C -3.642 1.414 -1.268; O -1.677 0.311 -0.496; H -2.633 -1.911 -1.557; H -2.579 -0.622 -2.798; H -4.152 -1.204 -2.181; H -3.636 0.346 1.276; H -3.252 -1.344 0.829; H -4.799 -0.612 0.315; H -3.544 2.169 -0.474; H -4.708 1.304 -1.518; H -3.106 1.768 -2.161", "run_times": ["ωB97X-D3(BJ) relaxations of a neutral species, with its vibrations, and its single points in four functionals and with spin–orbit coupling, and its ions at that structure, its Hartree–Fock orbitals and its dipole in small fields, in PySCF (19 atoms): 1,590 s on 16 vCPUs (Intel Xeon).", "ωB97X-D3(BJ) single points of a neutral and its cation, with the neutral's Hartree–Fock orbitals and G0W0 levels, in PySCF (19 atoms): 374 s on 16 vCPUs (Intel Xeon)."]}